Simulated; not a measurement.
{"formula": "NbVO5", "space_group": "Pnma", "property": "core-level binding energy in X-ray photoemission", "of": {"line": "O 1s"}, "method": {"name": "HSE06 without the valence electrons' spin–orbit coupling, with a core electron taken out of one atom in a supercell of 56 atoms, and the valence electrons relaxed (ΔSCF)", "program": "dft", "known_error": "In our tests without moments, this calculation in HSE06 missed 25 measured lines of B to Ti by 0.45 eV on average, mostly on the low side."}, "notes": ["The hole leaves the supercell charged. The DFT code adds 0.42 eV for its periodic images, with the electrons' permittivity of 4.7 to 4.9 that it gives in r²SCAN.", "Counted from the valence band's top, an energy tells as much of that top as of the atom's charge, and a spectrum that is counted from the Fermi level would lie higher.", "The sites of O are numbered as the structure lists them, and a value without a site is the mean over its atoms.", "The energies are the calculation's own, with no measured line to set their scale. In the supercell, the DFT code's search for a lower state of the electrons was off. Satellites, vibrations and surfaces are left out.", "The remaining notes are on the crystal's structure and ground state.", "In our tests on thirteen oxides of pentavalent V, the gap in r²SCAN was from 13% narrower than the measured one to 30% wider, and more often wider."], "structure": {"cell": {"a": 11.901, "b": 5.557, "c": 6.983}, "sites": [["Nb", "4c", 0.0588, 0.25, 0.1564], ["V", "4c", 0.346, 0.25, 0.9704], ["O", "4a", 0, 0, 0], ["O", "4c", 0.2045, 0.25, 0.0285], ["O", "4c", 0.4235, 0.25, 0.1773], ["O", "8d", 0.1237, 0.5012, 0.3425]], "relaxed_in": "r²SCAN", "starting_structure": "a calculated one from the Materials Cloud three-dimensional crystals database, as copied in the data set Massive Atomic Diversity"}, "values": {"binding_energy_from_the_valence_band_top_eV": 526.51, "binding_energy_from_the_valence_band_top_by_site_eV": {"O1": 526.38, "O2": 526.59, "O3": 526.59, "O4": 526.5}, "counted_from": "the valence band's top"}, "ground_state": {"method": "r²SCAN", "program": "dft", "energy_above_hull_meV_per_atom": 0, "magnetic_order": "none"}, "notes_on_the_results": {"notes": ["The same calculation in plain r²SCAN gives a mean of 527.85 eV. Part of that difference is the core's own, and alike in all of the element's crystals."]}, "run_times": {"this_property": ["HSE06 single point (28 atoms, 8 k-points): 21 s on 16 vCPUs (AMD EPYC).", "r²SCAN DFPT permittivity and Born charges with their ground state (28 atoms, 48 k-points, further k-points of its own for the field's response): 26 s on 16 vCPUs (AMD EPYC).", "pydefect, image-charge correction: 1 s on 4 vCPUs (AMD EPYC).", "HSE06 ΔSCF core-level binding energy from a ground state and a spin-polarised core-hole run, 2 runs (56 atoms, 4 k-points): 9.6 to 12 min each on 32 vCPUs (AMD EPYC).", "HSE06 ΔSCF core-level binding energy from a ground state and a spin-polarised core-hole run, 2 runs (56 atoms, 4 k-points): 17 to 19 min each on 16 vCPUs (AMD EPYC).", "r²SCAN single point (28 atoms, 8 k-points): 9 s on 4 vCPUs (AMD EPYC).", "r²SCAN ΔSCF core-level binding energy from a ground state and a spin-polarised core-hole run, 4 runs (56 atoms, 4 k-points): 32 to 47 s each on 16 vCPUs (AMD EPYC), summing to 2.6 min.", "Together these used 22 vCPU-hours."]}}